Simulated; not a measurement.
{"formula": "Rb3Au7", "space_group": "Cmmm", "property": "Mössbauer parameters", "of": {"nucleus": "197Au"}, "method": {"name": "r²SCAN", "program": "dft", "known_error": "Those of linear gold(I) were 11 to 38% too small, and those of square-planar gold(III) up to 1.9 mm/s off, most of all where the measured one is near zero."}, "notes": ["Spin–orbit coupling is left out, which can move the gradients at and beside Au. In our tests it moved some heavy elements' by next to nothing, and Bi's in Bi₂Se₃ by over half.", "Where the asymmetry is near 1, the signs and Vzz's axis say little.", "The line was fitted to shifts from −1.47 to +2.45 mm/s, so one outside that range may be further off."], "values": {"sites": {"Au1": {"isomer_shift_mm_per_s": null, "quadrupole_splitting_mm_per_s": 4.83, "Vzz_1e21_V_per_m2": 40.2, "asymmetry": 0.92, "Vzz_axis": "along a"}, "Au2": {"isomer_shift_mm_per_s": null, "quadrupole_splitting_mm_per_s": -3.35, "Vzz_1e21_V_per_m2": -30.3, "asymmetry": 0.51, "Vzz_axis": "at 37° to its shortest bond (to Au)"}, "Au3": {"isomer_shift_mm_per_s": null, "quadrupole_splitting_mm_per_s": -3.78, "Vzz_1e21_V_per_m2": -35.1, "asymmetry": 0.31, "Vzz_axis": "at 13° to its shortest bond (to Au)"}}}, "structure": {"cell": {"a": 5.613, "b": 13.428, "c": 7.308}, "sites": [["Rb", "2a", 0, 0, 0], ["Rb", "4j", 0, 0.1631, 0.5], ["Au", "2c", 0.5, 0, 0.5], ["Au", "4e", 0.25, 0.25, 0], ["Au", "8n", 0, 0.3919, 0.1966]], "relaxed_in": "r²SCAN", "starting_structure": "a measured one from the Crystallography Open Database"}, "ground_state": {"method": "r²SCAN", "program": "dft", "energy_above_hull_meV_per_atom": 0, "magnetic_order": "none"}, "notes_on_the_results": {"notes": ["The parameters are for atoms at rest. Velocities are for the γ ray of 77.3 keV. The splitting has the sign of eQVzz, for the ground level's tabulated quadrupole moment Q of +547 mb (Stone, IAEA, INDC(NDS)-0833, 2021). A site's number counts its element's sites in the structure's order.", "At Au1 the isomer shift comes out as +3.60 mm/s.", "At Au2 the isomer shift comes out as +2.01 mm/s.", "At Au3 the isomer shift comes out as +3.65 mm/s.", "By Löwdin's projections in the DFT code, Au1's d orbitals hold 9.77 electrons, and dxy + dx²−y² − (dxz + dyz)/2 − dz² is −0.10, with z along the axis of Vzz; Au2's d orbitals hold 9.79 electrons, and dxy + dx²−y² − (dxz + dyz)/2 − dz² is +0.08, with z along the axis of Vzz; Au3's d orbitals hold 9.82 electrons, and dxy + dx²−y² − (dxz + dyz)/2 − dz² is +0.09, with z along the axis of Vzz. These counts move charge from anions to cations, so they compare only between sites with like neighbours, and to about 0.03 electron. A positive imbalance makes Vzz more positive, but uneven p orbitals, which aren't counted, often outweigh it.", "The isomer shift is against a source in Pt, from the density at the nucleus by a straight line that is fitted to the measured shifts of 12 sites. It misses those by nearly a fifth of their range, so the shift isn't given as a value."]}, "run_times": {"this_property": ["r²SCAN single point with electric field gradients (10 atoms, 1,512 k-points): 57 s on 16 vCPUs (Intel Xeon).", "r²SCAN single point with electric field gradients on a coarser k-mesh as a check (10 atoms, 756 k-points): 99 s on 4 vCPUs (Intel Xeon).", "r²SCAN single point (10 atoms, 320 k-points): 37 s on 4 vCPUs (AMD EPYC).", "Together these used 24 vCPU-minutes."]}}